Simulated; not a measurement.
{"formula": "Y3CuAu2", "space_group": "P-3m1", "property": "orbital make-up of the electronic states", "method": {"name": "r²SCAN, with Löwdin's projections of the states", "program": "our DFT code", "known_error": "In our tests on 61 crystals, our DFT code and VASP agreed within 0.05 eV on a centre and 1 point on a share nine times in ten, but another choice of orbitals often changes a share by 10 to 60% of itself, and typically moves a centre by 0.1 eV, or by 0.3 for an early metal's d and 0.7 for a metal's p."}, "notes": ["Our DFT code projects the states on free atoms' orbitals, made orthogonal by Löwdin's method, and our own script averages over energy, so counts and shares are approximate.", "A shell's centre is the mean energy of the middle 80% of its filled states, over all its element's atoms, and its marks are the means around their 10% and 90% points. Its count includes its share of the bonds, so a formally empty shell has one too.", "Energies are from the Fermi level, and states are counted down to −12 eV, or −17 for Y 4d. A shell may have gaps between its marks, so its centre is a mean and needn't be a level. Weight in a distant band can pull a mark far out, and the centre too.", "Densities of states are of both spins, and are converged to about 5%, except beside narrow peaks and in dips. Those at the Fermi level are averaged over about 0.1 eV, so beside a steep edge they take in its tail.", "The rest of the states lies in shells that aren't named, such as most elements' outer s, or in no orbital, as between the atoms. Most metals' empty p shells aren't projected on, so their neighbours' counts and shares take in part of that weight.", "The d shell of Y is wide enough to take in part of the neighbours' states, so its weight in the filled states and at the Fermi level can be too high.", "These states are calculated without spin–orbit coupling, which would split Au 5d."], "structure": {"cell": {"a": 5.017, "c": 12.33}, "sites": [["Y", "2c", 0, 0, 0.2466], ["Y", "2d", "1/3", "2/3", 0.0816], ["Y", "2d", "1/3", "2/3", 0.5853], ["Cu", "2d", "1/3", "2/3", 0.8316], ["Au", "1a", 0, 0, 0], ["Au", "1b", 0, 0, 0.5], ["Au", "2d", "1/3", "2/3", 0.325]], "relaxed_in": "r²SCAN", "starting_structure": "a calculated one from the Alexandria database"}, "values": {"filled_shells": {"Y 4d": {"electrons_per_atom": 2.2, "centre_eV": -2.39, "lower_mark_eV": -5.4, "upper_mark_eV": -0.3}, "Cu 3d": {"electrons_per_atom": 9.7, "centre_eV": -2.97, "lower_mark_eV": -3.2, "upper_mark_eV": -2.7}, "Au 5d": {"electrons_per_atom": 9.6, "centre_eV": -5.14, "lower_mark_eV": -5.6, "upper_mark_eV": -4.3}}, "states_at_the_fermi_level_per_eV_per_atom": 0.5, "mean_states_per_eV_per_atom_in_ranges_from_the_fermi_level": {"−1.5 to 0 eV": 0.57, "−0.3 to 0 eV": 0.56, "0 to 0.3 eV": 0.54, "0 to 1.5 eV": 0.76}, "shares_at_the_fermi_level_percent": {"Y 4d": 62, "Au 5d": 5, "Cu 3d": 3, "the rest": 31}, "states_at_the_fermi_level_per_eV_per_atom_of_its_element": {"Y 4d": 0.62, "Cu 3d": 0.079, "Au 5d": 0.073}}, "ground_state": {"method": "r²SCAN", "program": "our DFT code", "energy_above_hull_meV_per_atom": 34, "magnetic_order": "none"}, "notes_on_the_results": {"notes": ["Within 1.5 eV of the Fermi level the density of states, per eV and atom and averaged over about 0.1 eV, is highest (1.66) at +0.85 eV. It stays above half of that from +0.63 to +1.03 eV. Within 1.5 eV of the Fermi level it is lowest (0.16) at +1.20 eV."]}, "run_times": {"this_property": ["Our DFT code, r²SCAN single point with density of states (12 atoms, 192 k-points, 1,350-point k-mesh for the density of states): 26 s on 16 vCPUs (AMD EPYC)."]}}